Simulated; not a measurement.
{"formula": "Mo3Zn3N", "space_group": "Fd-3m", "property": "electric field gradients and quadrupole couplings", "method": {"name": "r²SCAN", "program": "dft", "known_error": "In our tests on 74 crystals, 83 quadrupole couplings of various elements lay typically 10% from the measured ones, and within 25% four times in five, though small ones can be far off."}, "notes": ["The gradients are for atoms at rest. Vzz is the tensor's principal value of largest size. A coupling is the size of eQVzz/h, for the isotope's tabulated quadrupole moment Q (Stone, IAEA, INDC(NDS)-0833, 2021). A site's number counts its element's sites in the structure's order."], "caution": "Some of these results are doubtful; see the notes after them.", "values": {"sites": {"Mo": {"Vzz_1e21_V_per_m2": 3.5, "asymmetry": 0.44, "isotope": "95Mo", "quadrupole_coupling_size_MHz": 1.86, "highest_NQR_line_MHz": 0.539}, "Zn1": {"Vzz_1e21_V_per_m2": 3.13, "asymmetry": 0.0, "isotope": "67Zn", "quadrupole_coupling_size_MHz": 9.24, "highest_NQR_line_MHz": 2.77}, "Zn2": {"Vzz_1e21_V_per_m2": 1.16, "asymmetry": 0.0, "isotope": "67Zn", "quadrupole_coupling_size_MHz": 3.41, "highest_NQR_line_MHz": 1.02}, "N": {"Vzz_1e21_V_per_m2": 0.23, "asymmetry": 0.0, "Vzz_axis": "along ⟨111⟩", "isotope": "14N", "quadrupole_coupling_size_MHz": 0.115, "highest_NQR_line_MHz": 0.086}}}, "structure": {"origin_choice": 2, "cell": {"a": 11.255}, "sites": [["Mo", "48f", 0.4333, 0.125, 0.125], ["Zn", "16c", 0, 0, 0], ["Zn", "32e", 0.2093, 0.2093, 0.2093], ["N", "16d", 0.5, 0.5, 0.5]], "relaxed_in": "r²SCAN", "starting_structure": "a calculated one from the Alexandria database"}, "ground_state": {"method": "r²SCAN", "program": "dft", "energy_above_hull_meV_per_atom": 0, "magnetic_order": "none"}, "notes_on_the_results": {"notes": ["Among the atoms of N, Vzz lies along 4 different directions.", "By Löwdin's projections, N's p orbital along the axis of Vzz holds 1.39 electrons, and the two across it 1.37 each on average. These counts move charge from anions to cations, so they compare only between sites with like neighbours, and to about 0.03 electron. In our tests an imbalance of under 0.2 electron followed the gradient poorly.", "At Mo, Zn1 and Zn2, a coarser mesh of k-points may change the gradient by up to a quarter, or by 0.04 × 10²¹ V/m² where it is small."]}, "run_times": {"this_property": ["r²SCAN single point with electric field gradients (28 atoms, 7×7×7 k-mesh): 10 s on 16 vCPUs (AMD EPYC).", "r²SCAN single point with electric field gradients (28 atoms, 6×6×6 k-mesh): 28 s on 4 vCPUs (AMD EPYC).", "r²SCAN single point (28 atoms, 7×7×7 k-mesh): 16 s on 16 vCPUs (AMD EPYC).", "Together these used 8.8 vCPU-minutes."]}}